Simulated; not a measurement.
{"formula": "Mo2Se3S", "space_group": "P-6m2", "property": "surface energy and band edges", "of": {"face": "(0 0 0 1)", "terminations": ["Se, with Mo at 1.67 Å, Se at 3.34 Å, Se at 6.58 Å, Mo at 8.25 Å, Se at 9.92 Å and S at 13.08 Å beneath it as cut", "Se, with Mo at 1.67 Å, Se at 3.34 Å and S at 6.50 Å beneath it as cut"]}, "method": {"name": "r²SCAN+rVV10 on a slab, with HSE06 for the band edges that are marked so", "program": "dft", "known_error": "In our tests on ten faces, ionisation energies were on average 0.4 eV off in HSE06 and 0.8 in r²SCAN, and up to 1.1 and 1.7 too low (MgO), and seven faces' affinities 0.3 and 0.4 eV off on average, and up to 0.9 and 1.2; the surface energy is untested."}, "notes": ["Layers, chains or molecules can stay where they began, with forces under the limit, so the outer atoms' moves are unsure.", "The cut breaks no bond between nearest neighbours.", "The slab's two sides differ, so its energy and stress are their means, and any pair of numbers is in the order of the terminations.", "The slab is bare and stoichiometric. A learned potential (PET-OMat) chose its cut, and r²SCAN+rVV10 relaxed it from the crystal's own positions, with its middle held. A reconstruction may have been missed."], "caution": "The crystal's structure or ground state is in some doubt; see the notes after the results.", "values": {"mean_surface_energy_J_per_m2": 0.2, "cleavage_energy_meV_per_A2": 25.1, "ionisation_energy_eV": [5.26, 5.26], "electron_affinity_eV": [4.82, 4.82], "ionisation_energy_hse06_eV": [5.45, 5.45], "electron_affinity_hse06_eV": [4.72, 4.72], "mean_tensile_surface_stress_averaged_over_directions_N_per_m": 0.0, "outer_atoms_move_out_from_slab_middle_A": [{"Se": 0.0}, {"Se": 0.0}]}, "structure": {"cell": {"a": 3.27, "c": 25.868}, "sites": [["Mo", "1a", 0, 0, 0], ["Mo", "1b", 0, 0, 0.5], ["Mo", "2h", "1/3", "2/3", 0.2456], ["Se", "2g", 0, 0, 0.1811], ["Se", "2g", 0, 0, 0.3102], ["Se", "2h", "1/3", "2/3", 0.4355], ["S", "2h", "1/3", "2/3", 0.059]], "relaxed_in": "r²SCAN+rVV10", "starting_structure": "a calculated one from the Alexandria database", "slab": {"atoms": 24, "thickness_A": 51.7, "surface_cell": {"a": 3.27, "b": 3.27, "gamma": 120.0}}}, "ground_state": {"method": "r²SCAN+rVV10", "program": "dft", "energy_above_hull_meV_per_atom": 9, "magnetic_order": "none"}, "notes_on_the_results": {"notes": ["Another cut of this face gives 0.2 J/m², as the mean of its two sides.", "The remaining notes are on the crystal's structure and ground state.", "The crystal's relaxation began in space group P3m1 with 12 atoms in the primitive cell, and ended within 0.03 Å of the higher symmetry of space group P-6m2.", "In r²SCAN+rVV10, a gap as narrow as this crystal's is often half the real one, or less."]}, "run_times": {"this_property": ["The learned potential PET-OMat, first guess at the structure, which DFT may not use (12 atoms): 8 s on 4 vCPUs (Intel Xeon).", "The learned potential PET-OMat, screening and relaxations of candidate slabs, 2 runs: 3.0 min (at most 197 atoms, 1 face) and 4.8 min (at most 128 atoms, 14 faces) on 16 vCPUs (AMD EPYC).", "r²SCAN+rVV10 single point, 4 runs (24 atoms, 81 k-points, cell with vacuum): 15 to 24 s each on 16 vCPUs (AMD EPYC), summing to 75 s.", "r²SCAN+rVV10 single point, 5 runs (12 atoms): from 7 s (25 k-points, cell with vacuum) to 23 s (162 k-points) on 4 vCPUs (AMD EPYC), summing to 67 s.", "r²SCAN+rVV10 relaxation in a fixed cell, 4 runs (49 k-points, cell with vacuum): from 10 s (12 atoms, 3 steps) to 15 s (24 atoms, 2 steps) on 16 vCPUs (AMD EPYC), summing to 48 s.", "r²SCAN+rVV10 single point with band energies, 2 runs (24 atoms, 81 k-points, bands at 19 k-points, cell with vacuum): 26 to 34 s each on 16 vCPUs (AMD EPYC).", "r²SCAN+rVV10 single point with band energies, 2 runs (12 atoms, bands at 1 k-point): 14 s (128 k-points) and 24 s (162 k-points) on 4 vCPUs (AMD EPYC).", "HSE06 single point with band energies (12 atoms, 128 k-points, bands at 1 k-point): 1.7 min on 16 vCPUs (AMD EPYC).", "HSE06 single point, 3 runs (12 atoms): from 30 s (25 k-points, cell with vacuum) to 73 s (128 k-points) on 16 vCPUs (AMD EPYC), summing to 2.3 min.", "Together these used 4.1 vCPU-hours.", "These runs were for 2 cuts of its faces together."]}}